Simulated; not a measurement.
{"formula": "Nb3Si", "space_group": "P4_2/n", "property": "dilute substitutional solute", "of": {"solute": "Sr"}, "method": {"name": "r²SCAN supercell, relaxed in a fixed cell and corrected for its strain", "program": "dft", "known_error": "In pure non-magnetic metals, plain r²SCAN missed 22 measured heats of solution by 0.13 eV on average and up to 0.5, 32 changes of volume by 0.6 Å³ and up to 3.8, with transition metals' the worst, and 18 bindings with a vacancy by 0.07 eV and up to 0.2, and all three heats at saturation were 0.3 to 0.7 eV too high; no compound was checked."}, "notes": ["One atom of Sr took the place of one of Nb or Si in a supercell of 64 atoms that repeats every 10.4 Å, and the atoms were relaxed in the fixed cell. Each of four unlike sites was calculated.", "An element's sites are numbered in the order in which the structure lists them."], "structure": {"origin_choice": 2, "cell": {"a": 10.227, "c": 5.206}, "sites": [["Nb", "8g", 0.0363, 0.5602, 0.2351], ["Nb", "8g", 0.1042, 0.2335, 0.0239], ["Nb", "8g", 0.153, 0.6652, 0.7157], ["Si", "8g", 0.0444, 0.2216, 0.5303]], "relaxed_in": "r²SCAN", "starting_structure": "a measured one from the Crystallography Open Database"}, "values": {"replaces": "Nb", "site": ["Nb", "8g", 0.1042, 0.2335, 0.0239], "heat_of_solution_from_its_element_eV": 4.0, "chemical_potential_of_the_replaced_atom_for_that_heat_from_its_element_eV": 0.0, "heat_of_solution_at_saturation_eV": 4.0, "change_of_volume_Å3_per_solute_atom": 12.8}, "ground_state": {"method": "r²SCAN", "program": "dft", "energy_above_hull_meV_per_atom": 11, "magnetic_order": "none"}, "notes_on_the_results": {"notes": ["Its heat of solution on Nb2 is 4.00 eV, counted from fcc Sr (space group Fm-3m, ferromagnetic in r²SCAN, unlike the real metal; the moments lower that metal by about 8 meV per Sr atom). That is for the growth of the host that favours the solute most, with a chemical potential, counted from the element at 0 K, of 0.00 eV for Nb, in equilibrium with elemental Nb. The heat would be 4.11 eV on Nb3, 4.26 eV on Nb1 and 6.33 eV on Si, in the growth that favours each. None of the compounds of Sr that were calculated would form first in that growth, so the heat at saturation is the same. The higher the heat at saturation, the less dissolves.", "With the Sr on Nb2, relaxing moves the nearest atoms: 4 Si by 0.13 Å outwards on average; 3 Nb by 0.01 to 0.13 Å outwards. The Sr ends 0.08 Å off the site, and as nearest neighbours has 4 Si at 2.77 to 2.81 Å and 8 Nb at 2.96 to 3.24 Å. By the cell's stress and the host's bulk modulus, each atom of Sr would swell the crystal by 12.8 Å³, or 75% of a mean atom's volume. For the fixed cell's strain, 0.06 eV has been taken off its energy there. For a large misfit, larger cells changed the heats by up to 0.2 eV in our three tests, and may change them by more. This state has no moments, and no run started with one on the solute.", "On Nb3 the Sr would change the volume by +11.0 Å³, and has 6 Nb at 2.68 to 3.21 Å and 2 Si at 2.79 Å. On Nb1 it would change the volume by +10.6 Å³, and has 3 Si at 2.75 to 2.98 Å and 8 Nb at 2.89 to 3.30 Å. On Si it would change the volume by +14.1 Å³, and has 9 Nb at 2.71 to 3.26 Å.", "No site between the atoms was calculated. Each cell was relaxed again after the Sr had been pushed 0.3 Å off its place, so that no symmetry could hold it. That gained no more than 0.02 eV. A lower form may still have been missed. Zero-point motion and the entropy of vibrations are left out."]}, "run_times": {"this_property": ["Choice of a supercell: 3 s on 16 vCPUs (AMD EPYC).", "r²SCAN single point, 11 runs: from 27 s (32 atoms, 320 k-points) to 5.2 min (64 atoms, 160 k-points) on 16 vCPUs (AMD EPYC), summing to 33 min.", "r²SCAN relaxation in a fixed cell, 12 runs (64 atoms, 3×3×3 k-mesh): from 80 s (6 steps) to 3.3 min (8 steps) on 16 vCPUs (AMD EPYC), summing to 24 min.", "Together these used 15 vCPU-hours.", "Its runs, timed or not, include those on the perfect crystal, but not any shared ones behind its elements' energies and its competing phases."]}}